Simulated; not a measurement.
{"formula": "Y2CrS4", "space_group": "Pca2_1", "property": "surface energy and band edges", "of": {"face": "(0 0 1)", "terminations": ["Y2S, with S at 0.37 Å beneath it as cut", "S, with S at 0.12 Å, YCr at 0.69 Å, S at 1.26 Å, S at 1.36 Å and Cr at 2.31 Å beneath it as cut"]}, "method": {"name": "r²SCAN on a slab", "program": "dft"}, "notes": ["The cut breaks 14.7 Y–S (2.70 to 3.03 Å) and 2.1 Cr–S (2.43 Å) bonds per nm², for the two new faces together.", "The slab's two sides differ, so its energy and stress are their means, and any pair of numbers is in the order of the terminations.", "The slab is bare and stoichiometric. A learned potential (PET-OMat) chose its cut.", "The remaining notes are on the crystal's structure and ground state.", "r²SCAN can choose the wrong magnetic order, or give one to a crystal that really has none.", "r²SCAN puts the magnetic metals Cr, Fe and Co too low in energy beside many of their compounds, so this crystal's energy above the hull may be too high."], "caution": "Some of these results are doubtful; see the notes after them.", "values": {"mean_surface_energy_J_per_m2": null, "ionisation_energy_eV": null, "electron_affinity_eV": null}, "structure": {"cell": {"a": 12.625, "b": 7.542, "c": 12.552}, "sites": [["Y", "4a", 0.1083, 0.112, 0], ["Y", "4a", 0.1277, 0.6136, 0.3606], ["Y", "4a", 0.1359, 0.3628, 0.6917], ["Y", "4a", 0.135, 0.863, 0.6953], ["Cr", "4a", 0.1113, 0.6124, 0.9922], ["Cr", "4a", 0.127, 0.1148, 0.3643], ["S", "4a", 0.0083, 0.1145, 0.8078], ["S", "4a", 0.0265, 0.6129, 0.5548], ["S", "4a", 0.0288, 0.6155, 0.8173], ["S", "4a", 0.0524, 0.1149, 0.5466], ["S", "4a", 0.2086, 0.1115, 0.189], ["S", "4a", 0.2108, 0.6137, 0.1623], ["S", "4a", 0.2251, 0.8505, 0.9157], ["S", "4a", 0.2408, 0.3476, 0.9084]], "relaxed_in": "r²SCAN", "starting_structure": "a calculated one from the Materials Project", "slab": {"atoms": 112, "thickness_A": 25.1, "surface_cell": {"a": 7.54, "b": 12.63, "gamma": 90.0}}}, "ground_state": {"method": "r²SCAN", "program": "dft", "energy_above_hull_meV_per_atom": 28, "magnetic_order": "antiferromagnetic"}, "notes_on_the_results": {"notes": ["As cut, the slab has an electric field inside, from a polar cut or from charge that passes between its sides, and it wasn't relaxed. Another termination of this face needn't have one. Such a field tilts a slab's levels, and makes its energy depend on its thickness. So its figures are unreliable, and none is given as a value.", "The remaining notes are on the crystal's structure and ground state.", "Without a U, the gap in r²SCAN of a compound with moments on an open d shell can be several times too narrow."], "on_the_method": {"known_error": "None applies, since it gives no value."}}, "run_times": {"this_property": ["The learned potential PET-OMat, first guess at the structure, which DFT may not use (56 atoms): 10 s on 4 vCPUs (AMD EPYC).", "The learned potential PET-OMat, screening and relaxations of candidate slabs, 7 runs: from 9 s (at most 96 atoms) to 11 min (at most 200 atoms, 11 faces) on 16 vCPUs (AMD EPYC), summing to 20 min.", "r²SCAN relaxation in a fixed cell, 5 runs (spin-polarised, cell with vacuum): from 1.9 min (56 atoms, 6 k-points, 7 steps) to 7.0 min (168 atoms, 4 k-points, 6 steps) on 16 vCPUs (AMD EPYC), summing to 23 min.", "r²SCAN relaxation in a fixed cell, 2 runs (15 k-points, spin-polarised, cell with vacuum): 6.8 min (112 atoms, 5 steps) and 22 min (168 atoms, 8 steps) on 32 vCPUs (AMD EPYC).", "r²SCAN single point, 16 runs (spin-polarised): from 51 s (56 atoms, 6 k-points, cell with vacuum) to 9.5 min (168 atoms, 8 k-points, cell with vacuum) on 16 vCPUs (AMD EPYC), summing to 68 min.", "r²SCAN single point, 5 runs (spin-polarised, cell with vacuum): from 9.0 min (112 atoms, 40 k-points) to 29 min (168 atoms, 32 k-points) on 32 vCPUs, summing to 79 min.", "r²SCAN single point with band energies, 4 runs (spin-polarised): from 43 s (56 atoms, 12 k-points, bands at 1 k-point) to 18 min (168 atoms, 9 k-points, bands at 12 k-points, cell with vacuum) on 16 vCPUs (AMD EPYC), summing to 26 min.", "HSE06 single point with band energies (56 atoms, 4 k-points, bands at 1 k-point, spin-polarised): 93 s on 32 vCPUs (AMD EPYC).", "HSE06 single point, 2 runs (112 atoms, spin-polarised, cell with vacuum): 18 min (4 k-points) and 32 min (6 k-points) on 32 vCPUs (Intel Xeon).", "HSE06 single point (56 atoms, 6 k-points, spin-polarised, cell with vacuum): 8.9 min on 16 vCPUs (AMD EPYC).", "Together these used 124 vCPU-hours.", "These runs were for 5 cuts of its faces together."]}}